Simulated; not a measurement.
{"film": "amorphous In–Ga oxide (In:Ga = 1:2)", "defect": "one H in an oxygen vacancy", "series": "Single H atoms in oxygen vacancies in amorphous In–Ga oxide (In:Ga = 1:2), from site to site", "method": "Plane-wave PAW DFT in our DFT code, at the one k-point (¼, ¼, ¼) and at the film's own fixed lattice. r²SCAN found the structures, with the middle of a smooth cutoff at 330 eV in the searches and then at 540 eV. HSE06, DD-PBE0 and HISS are single points at those structures, at 510 eV. DD-PBE0 has 1/ε∞ = 0.284 of exact exchange, by the film's calculated ε∞, and HISS is a double range-separated hybrid. An even number of electrons was relaxed without spin, and then tested for a lower magnetic state in r²SCAN, but in the hybrids only at saddles with a narrow gap. \"HSE06, relaxed\" is no single point, but has each structure converged again in HSE06. At each charge DFT relaxed starting structures about the site, and for a full shell that stayed there a learned potential proposed more. The lowest form at the site was taken, which needn't be the lowest in the cell. Where hops were searched, it then settled, step by step, into any lower minimum that it reaches with its electrons kept, either over less than 0.2 eV or, if that minimum is no hop away, by a way no higher than its lowest hop. Values are for the settled form unless they say otherwise. Only forms with the H on metal were searched, and a hydroxyl beside trapped electrons may lie lower. Further electrons count as the defect's if a metal within 4.2 Å of the H has a good share of them, so their trap may be a new bond beside it. Some starts at −1 moved metals or an O by 1 to 3 Å to make room for one, and how fast such a form arises is unknown. The learned potential followed up only the first round of those starts, and only where that gave a new or lower form. A formation energy has the Fermi level at the conduction edge, counts O from ½O₂ and H from ½H₂ at rest, and has Kumagai and Oba's correction for a charge's images. A level (q/q′) is the Fermi level at which those charges tie. Levels are counted from the same method's conduction edge in the perfect cell, with its atoms at rest, so a negative one is in the gap and a positive one in the band. That edge is at Γ, from a 2×2×2 mesh. Electrons that spread over more than a quarter of the atoms are the band's, and give no value. Atoms' shares and charges, lengths and harmonic wavenumbers are r²SCAN's. A free energy adds the ideal gas and three modes for each atom that comes or goes, and no other change in the film's vibrations or edges. To see whether the glass itself had relaxed, each full shell's form was undone, with any missing O put back in the best of up to 25 holes. A form one hop away wasn't, and may include such a gain. It's the end of one of the lowest few hops, and others may end lower. In, Ga and Zn count as bonded to O within 2.65, 2.35 and 2.5 Å, and to H within 2.45, 2.2 and 2.25. A bond to O is broken or made if it passes that by 0.15 Å on both sides. Coordinates are in Å from the O, the vacant site, the H or the middle of two H.", "film's_making": "The film is modelled by 8 cubic, periodic and stoichiometric cells of 180 atoms, with no surface and no hydrogen of their own. A learned potential cooled each from a melt, at 10 K/ps from 1,900 to 700 K, at no pressure. r²SCAN relaxed the cells to zero pressure, though a cube keeps a shear stress of about 1 GPa, and aged them: it put a vacancy (neutral, and +2) or a proton at each O, or a hydride beside each metal atom, relaxed, undid that and relaxed again, and kept any form that was over 0.04 eV lower with no O–O or metal–metal bond. A wider search can still find lower ones. A sputtered or ALD film isn't made so, and its structure may differ.", "known_errors": "At 34 sites r²SCAN's search was repeated with twice the effort and another seed. Of their 60 forms, 49 kept their energy within 0.05 eV. Seven came out lower, by up to 0.4 eV (about 30% of r²SCAN's gap), and four higher, by up to 0.75. Forms in five compositions were relaxed again in cells eight times as large, in r²SCAN at the lower cutoff and with no new search. Some bare vacancies then gave their electrons to the band, and fell by 0.4 to 1.5 eV (30% of r²SCAN's gap or more), so the small cell can hold forms that a film wouldn't. They were all three neutral ones whose filled level lay within 0.3 eV of the conduction edge, three of 13 from there to 0.7, and seven of nine at +1 within 0.6, but none of 13 deeper forms. With electrons kept at the defect, 39 levels moved by 0.05 eV (root mean square; 4% of that gap), and 81 formation energies by 0.06, but 20 others, in which more than five atoms move over 0.5 Å, by 0.18 (15%). At the same structures, 16 r²SCAN levels differed in VASP by 0.04 eV, and 40 formation energies by 0.07 (root mean squares; 3 and 5% of the gap). From each method's conduction edge, 29 levels lay on average 0.57 eV higher in r²SCAN than in the RPA with G₀W₀'s edge, and 0.40 higher in HSE06 (19 and 14% of G₀W₀'s gap). DD-PBE0's and HISS's differed from the RPA's by 2 and 5% of it (root mean squares), though their gaps are 17% wider. Those tests were made before starts that rearrange the film were added at −1. With about twice the starts, that form's energy then stayed within 0.05 eV at 11 of 16 sites, fell at two, by up to 0.7 eV (about half of r²SCAN's gap), and rose at three, by up to 0.5. In cells eight times as large, 20 forms with two electrons trapped beside one H were relaxed again too. Five of the nine whose filled level lay over r²SCAN's conduction edge or within 0.3 eV of it gave them to the band, but none of 11 deeper ones. With their electrons kept, their levels moved by 0.05 eV (root mean square; 3% of r²SCAN's gap). ", "lab_check": "We found no measured thermodynamic level or formation energy of this defect in an amorphous film, so those and their trends with composition are unchecked. In crystalline ZnO, r²SCAN makes H on an O site a shallow donor, as is observed. Five of hydrogen's harmonic wavenumbers in crystalline ZnO and In₂O₃ were 5.3% from measured ones in r²SCAN (root mean square, with the stretches' anharmonicity taken out), which just misses our bar of 5%. This defect's two were 8% low and 5% high. HSE06's gap of amorphous InGaZnO₄ is 21% under measured ones, and DD-PBE0's and HISS's are 8 to 9% over.", "cell": {"atoms": "In24 Ga48 O108", "side_Å": 13.18, "film's_density_g/cm³": 5.82}, "site": "cell 8, site 72 (InGa2), an O that was chosen at random, apart from its cell's others", "that_O_in_the_perfect_film": {"its_metals_(and_how_many_O_each_has)": "Ga at 1.85 Å (5 O), Ga at 1.89 Å (5 O), In at 2.13 Å (5 O)", "Bader_charge_e": -1.31, "electron's_potential_energy_over_the_mean_at_O_eV": -0.12, "atoms_within_3.5_Å_xyz": "O 0.00 0.00 0.00; Ga 0.04 -1.52 -1.05; Ga -0.83 0.23 1.68; In 0.28 2.03 -0.59; O -0.20 2.21 1.45; O -1.92 -1.25 -1.53; O 1.84 -2.02 -0.45; O -1.75 2.02 -1.39; O -1.60 -1.59 2.09; Ga -2.23 0.44 -2.19; O -2.53 0.98 1.74; O -0.37 -3.26 -0.30; O 0.46 -1.60 -2.87; O -0.09 0.12 3.42; O 0.85 2.01 -2.65"}, "cell's_gap_eV": {"r²SCAN": 1.74, "HSE06": 2.8, "DD-PBE0": 3.84, "HISS": 3.78, "HSE06, relaxed": 2.84}, "calculated_static_permittivity_in_the_correction": 12.8, "charges": [{"charge": "+1", "starting_structures": "23", "hydrogen_is": "H on metal", "hydrogen": [{"nearest_O_Å": 2.543, "its_metals": "Ga at 1.64 Å (4 O), In at 1.96 Å (4 O)", "Bader_charge_e": -0.47}], "from_the_chosen_site_Å": 0.79, "film's_change": {"furthest_move": "O by 0.72 Å", "move_over_0.5_Å": "1 O", "bonds_broken": "1 In–O"}, "atoms_within_3.5_Å_xyz": "H 0.00 0.00 0.00; Ga -0.18 -1.57 -0.42; In 0.05 1.96 0.06; O -2.14 -1.21 -0.65; O 1.56 -1.99 0.37; O -0.11 1.55 2.12; O 0.21 -1.81 -2.21; O -2.00 1.98 -0.59; O 0.59 2.00 -2.00; Ga -2.47 0.41 -1.45; Ga -1.23 0.27 2.84; O -0.59 -3.28 0.40; O 2.03 2.64 0.52; Ga 3.21 -1.27 -0.09", "H's_wavenumbers_cm⁻¹": [1795, 754, 580], "formation_energy_eV": {"r²SCAN": 3.68, "HSE06": 3.7, "DD-PBE0": 4.15, "HISS": 4.24, "HSE06, relaxed": 3.73}, "of_which_the_images'_correction_in_r²SCAN_eV": 0.11, "a_lower_form_one_hop_away": {"hop": "the O about the H rearrange", "barrier_in_r²SCAN_eV": 0.43, "formation_energy_eV": {"r²SCAN": 2.89, "HSE06": 2.84, "DD-PBE0": 3.28, "HISS": 3.3, "HSE06, relaxed": 2.88}}, "to_add_for_a_free_energy_eV": {"for its O, against 0.2 bar of O₂": {"100 °C": -0.4}, "for its H, against 0.05 bar of H₂": {"100 °C": 0.31}, "note": "Those two gases can't be in equilibrium together. In H₂, water sets a far lower potential for O, which wasn't calculated."}}, {"charge": "0", "starting_structures": "8, of which 7 gave electrons to the conduction band", "hydrogen_is": "H on metal", "hydrogen": [{"nearest_O_Å": 2.549, "its_metals": "Ga at 1.63 Å (4 O), In at 2.03 Å (4 O)", "Bader_charge_e": -0.46}], "trapped_electrons": {"of_the_highest_filled_level": "Ga with 3 O has 34% (and gains 0.56 e)"}, "from_the_chosen_site_Å": 0.73, "film's_change": {"furthest_move": "O by 1.46 Å", "move_over_0.5_Å": "3 O", "bonds_broken": "1 In–O and 1 Ga–O", "bonds_made": "1 In–O"}, "trapped_electrons'_Kohn–Sham_level_eV": {"r²SCAN": -0.64, "HSE06": -1.24, "DD-PBE0": -2.18, "HISS": -1.89, "HSE06, relaxed": -1.27}, "formation_energy_eV": {"r²SCAN": 5.45, "HSE06": 5.34, "DD-PBE0": 5.37, "HISS": 5.61, "HSE06, relaxed": 5.33}}, {"charge": "−1", "starting_structures": "65, of which 26 gave electrons to the conduction band, 2 trapped their charge elsewhere in the film and 5 went to another place or bonding", "hydrogen_is": "H on metal", "hydrogen": [{"nearest_O_Å": 2.563, "its_metals": "Ga at 1.56 Å (4 O)", "Bader_charge_e": -0.42}], "trapped_electrons": {"of_the_highest_filled_level": "In with 4 O has 22% (and gains 0.64 e), Ga with 4 O has 17% (and gains 0.56 e)", "closest_of_those_metals": "In–Ga at 2.75 Å, against 3.59 in the perfect film"}, "from_the_chosen_site_Å": 1.35, "film's_change": {"furthest_move": "In by 0.56 Å", "move_over_0.5_Å": "1 In"}, "atoms_within_3.5_Å_xyz": "H 0.00 0.00 0.00; Ga -1.02 0.82 0.83; Ga -0.05 -0.55 -2.22; O -2.01 -1.00 1.24; O 1.67 -1.23 -1.55; O -0.36 2.68 0.26; O -0.40 0.77 2.66; In 0.18 2.17 -1.83; O -0.53 -2.42 -1.41; O 0.54 -2.68 1.00; Ga -1.87 -2.45 0.11; Ga 1.48 0.44 2.74; Ga 1.39 -2.82 -0.63; O -2.71 1.58 0.66; O -2.11 -0.46 -2.55; O 2.80 -0.48 1.80", "H's_wavenumbers_cm⁻¹": [1922, 822, 502], "trapped_electrons'_Kohn–Sham_level_eV": {"r²SCAN": -0.57, "HSE06": -1.21, "DD-PBE0": -2.13, "HISS": -1.77, "HSE06, relaxed": -1.11}, "formation_energy_eV": {"r²SCAN": 4.85, "HSE06": 4.48, "DD-PBE0": 4.1, "HISS": 4.53, "HSE06, relaxed": 4.44}, "of_which_the_images'_correction_in_r²SCAN_eV": 0.12, "to_add_for_a_free_energy_eV": {"for its O, against 0.2 bar of O₂": {"100 °C": -0.4}, "for its H, against 0.05 bar of H₂": {"100 °C": 0.31}, "note": "Those two gases can't be in equilibrium together. In H₂, water sets a far lower potential for O, which wasn't calculated."}}], "level_(+1/−1)_from_the_conduction_edge_eV": {"r²SCAN": 0.59, "HSE06": 0.39, "DD-PBE0": -0.02, "HISS": 0.14, "HSE06, relaxed": 0.35}, "that_level_with_the_lower_forms_one_hop_away_eV": {"r²SCAN": 0.98, "HSE06": 0.82, "DD-PBE0": 0.41, "HISS": 0.62, "HSE06, relaxed": 0.78}, "stable_charge_at_the_conduction_edge,_before_any_hop": {"r²SCAN": "+1", "HSE06": "+1", "DD-PBE0": "−1", "HISS": "+1", "HSE06, relaxed": "+1"}, "those_methods_agree_on_it": false, "formation_energy_of_this_site's_vacancy_with_no_H,_before_any_settling_elsewhere,_by_charge_eV": {"+2": {"r²SCAN": 4.33, "HSE06": 4.61, "DD-PBE0": 5.55, "HISS": 5.74, "HSE06, relaxed": 4.66}, "0": {"r²SCAN": 3.89, "HSE06": 3.58, "DD-PBE0": 3.61, "HISS": 3.85, "HSE06, relaxed": 3.58}}, "energy_of_filling_it_from_H₂,_for_each_H,_with_electrons_at_the_conduction_edge_eV": {"from charge 0 to +1": {"r²SCAN": -0.21, "HSE06": 0.13, "DD-PBE0": 0.54, "HISS": 0.39, "HSE06, relaxed": 0.15}, "from charge +2 to +1": {"r²SCAN": -0.66, "HSE06": -0.91, "DD-PBE0": -1.4, "HISS": -1.5, "HSE06, relaxed": -0.93}}, "notes": ["In DD-PBE0, the other charge is the stable one after that hop."], "note_on_the_runs": "A run of rough relaxations has up to four, with the time of all and the steps of the longest.", "run_times": ["rough r²SCAN relaxations of a search, in our DFT code, 12 runs (180 atoms): 55 to 338 s each on 8 vCPUs (AMD EPYC).", "relaxations with a learned potential, and not DFT, 2 runs (180 atoms): 7 to 10 s each on one shared H100.", "rough r²SCAN relaxations of a search, in our DFT code, 24 runs (180 atoms): 107 to 1,561 s each on 4 vCPUs (AMD EPYC, Intel Xeon).", "r²SCAN relaxation and single point, in our DFT code, 4 runs (180 atoms): 219 to 510 s each on 8 vCPUs (AMD EPYC, Intel Xeon).", "single points in HSE06, DD-PBE0, HISS, with the search for lower states, in our DFT code, 3 runs (180 atoms): 43 to 147 s each on one H100.", "HSE06 relaxation and single point, in our DFT code, 3 runs (180 atoms): 26 to 59 s each on one H100.", "r²SCAN force constants by finite differences, in our DFT code, 3 runs (180 atoms): 199 to 495 s each on 8 vCPUs (AMD EPYC, Intel Xeon).", "the molecule O₂ in each method, in our DFT code (2 atoms): 44 s on one H200.", "the molecule H₂ in each method, in our DFT code (2 atoms): 43 s on one H200.", "single points in HSE06, DD-PBE0, HISS, with the search for lower states, in our DFT code (180 atoms): 38 s on one H200.", "HSE06 relaxation and single point, in our DFT code (180 atoms): 19 s on one H200.", "single points in r²SCAN, HSE06, DD-PBE0, HISS, with the search for lower states, in our DFT code (180 atoms): 131 s on one H200.", "single points in HSE06, with the search for lower states, in our DFT code (180 atoms): 2,797 s on 32 vCPUs (Intel Xeon)."]}